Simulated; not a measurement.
{"formula": "Mo2IrPt", "space_group": "Pmmm", "property": "electric field gradients and quadrupole couplings", "method": {"name": "r²SCAN", "program": "dft", "known_error": "These runs use's own PAW data, which differ from the ground state's."}, "notes": ["The gradients are for atoms at rest. Vzz is the tensor's principal value of largest size. A coupling is the size of eQVzz/h, for the isotope's tabulated quadrupole moment Q (Stone, IAEA, INDC(NDS)-0833, 2021).", "Spin–orbit coupling is left out, which can move the gradients at and beside Ir and Pt. In our tests it moved some heavy elements' by next to nothing, and Bi's in Bi₂Se₃ by over half.", "We haven't compared a gradient at Pt with measurement, so the known error doesn't cover it."], "caution": "Some of these results are doubtful; see the notes after them.", "structure": {"cell": {"a": 2.73, "b": 4.005, "c": 5.473}, "sites": [["Mo", "2q", 0, 0, 0.239], ["Ir", "1f", 0.5, 0.5, 0], ["Pt", "1h", 0.5, 0.5, 0.5]], "relaxed_in": "r²SCAN", "starting_structure": "a calculated one from the Alexandria database"}, "values": {"sites": {"Mo": {"Vzz_1e21_V_per_m2": -0.55, "asymmetry": 0.01, "isotope": "95Mo", "quadrupole_coupling_size_MHz": 0.29, "highest_NQR_line_MHz": 0.087}, "Ir": {"Vzz_1e21_V_per_m2": 7.84, "asymmetry": 0.57, "Vzz_axis": "along c (towards a neighbouring Pt)", "isotope": "191Ir", "quadrupole_coupling_size_MHz": 155, "highest_NQR_line_MHz": 81.5}, "Pt": {"Vzz_1e21_V_per_m2": 7.19, "asymmetry": 0.97}}}, "ground_state": {"method": "r²SCAN", "program": "dft", "energy_above_hull_meV_per_atom": 29, "magnetic_order": "none"}, "notes_on_the_results": {"notes": ["By Löwdin's projections in the DFT code, Ir's d orbitals hold 7.85 electrons, and dxy + dx²−y² − (dxz + dyz)/2 − dz² is −0.02, with z along the axis of Vzz. These counts move charge from anions to cations, so they compare only between sites with like neighbours, and to about 0.03 electron. A positive imbalance makes Vzz more positive, but uneven p orbitals, which aren't counted, often outweigh it.", "The gradient at Pt is what is left of large parts that cancel.", "The gradient at Ir is less sure than the known error says.", "At Mo and Pt, a coarser mesh of k-points may change the gradient by up to a quarter, or by 0.04 × 10²¹ V/m² where it is small.", "Where the asymmetry is near 1, Vzz's sign and axis say little."]}, "run_times": {"this_property": ["r²SCAN single point with electric field gradients (4 atoms, 16,240 k-points): 2.1 min on 4 vCPUs (Intel Xeon).", "r²SCAN single point with electric field gradients on a coarser k-mesh as a check (4 atoms, 6,468 k-points): 61 s on 4 vCPUs (Intel Xeon).", "r²SCAN single point (4 atoms, 3,456 k-points): 45 s on 4 vCPUs (Intel Xeon).", "Together these used 16 vCPU-minutes."]}}